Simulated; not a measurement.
{"formula": "Ba2CaTe3", "space_group": "P-3m1", "property": "point defect", "of": {"defect": "Ba on Ca's site"}, "method": {"name": "HSE06 supercell at one k-point, with the atoms held where r²SCAN+rVV10 left them after a search in PBEsol, and corrected for its size", "program": "VASP 6.6.1, with our DFT code for the band gap and the permittivities, and pydefect 0.10.1 for the correction"}, "notes": ["Charges from +2 to −2 were calculated, in a supercell of 48 atoms whose images lie 9.6 Å apart. There, at one mean-value k-point, away from Γ, VASP relaxed 16 defect structures with PBEsol, and then, with r²SCAN+rVV10, the best at each charge that the defect held. A relaxation stops, often at its first step in the second functional, once it is predicted to gain under 4 meV more in the first or 8 meV in the second, and that gain is counted. One that runs out of steps may have up to 50 meV left. The size correction (after Kumagai and Oba) uses a static permittivity of 11.4 to 11.5 by axis.", "An electron that might trap itself beside it wasn't sought. Only the nearest neighbours are listed, so longer bonds may be left out.", "The remaining notes are on the crystal's structure and ground state.", "The gap in r²SCAN+rVV10 is typically 20 to 30% too narrow, by our tests.", "With spin–orbit coupling a gap in r²SCAN+rVV10 is usually too narrow, so it needn't be nearer the real one than the gap without."], "values": {"host_band_gap_eV": 2.18, "stable_charges": [0], "transition_levels": []}, "structure": {"cell": {"a": 4.797, "c": 11.804}, "sites": [["Ba", "2d", "1/3", "2/3", 0.3227], ["Ca", "1a", 0, 0, 0], ["Te", "1b", 0, 0, 0.5], ["Te", "2d", "1/3", "2/3", 0.8551]], "relaxed_in": "r²SCAN+rVV10", "starting_structure": "a calculated one from the Open Quantum Materials Database"}, "ground_state": {"method": "r²SCAN+rVV10", "program": "our DFT code", "energy_above_hull_meV_per_atom": 24, "magnetic_order": "none"}, "notes_on_the_results": {"notes": ["VASP then ran HSE06 on one of the defect's structures and on the perfect cell, with the atoms held. Those are the states that were stable in r²SCAN or might become so, and the hybrid hasn't tested any other charge. The valence-band top is the perfect cell's highest level, moved by r²SCAN's step from its k-point to the true top, and the gap of 2.2 eV is HSE06's by our DFT code. These values leave out spin–orbit coupling, which narrows the ground state's gap by 0.24 eV.", "The defect is neutral at every Fermi level, with no level found in the gap. No positive state was found to be stable in the gap. No negative state was found to be stable in the gap.", "Counting from the valence-band top, the study from r²SCAN+rVV10's energies, in the same gap, has no level in the gap.", "At a charge of 0, it has 6 Te at 3.41 Å, where Ca had 6 Te at 3.26 Å."], "on_the_method": {"known_error": "This sort of defect wasn't checked systematically, but donors' levels deeper than 0.1 eV were 0.3 eV from measured ones on average, and anion vacancies' 0.5 eV."}}, "run_times": {"this_property": ["Our DFT code, r²SCAN single point, 2 runs (6 atoms): 6 s (50 k-points) and 13 s (243 k-points) on 4 vCPUs (AMD EPYC).", "Our DFT code, r²SCAN single point with band energies, 2 runs (6 atoms, 50 k-points): 10 s (bands at 20 k-points) and 15 s (bands at 52 k-points) on 4 vCPUs (AMD EPYC).", "Our DFT code, HSE06 single point with band energies (6 atoms, 50 k-points, bands at 1 k-point): 29 s on 16 vCPUs (AMD EPYC).", "Our DFT code, r²SCAN single point with band energies (6 atoms, 72 k-points, bands at 4 k-points): 6 s on 4 vCPUs (AMD EPYC).", "Our DFT code, r²SCAN DFPT Γ-point phonons, permittivity and Born charges with their ground state (6 atoms, 72 k-points, further k-points of its own for the field's response): 21 s on 16 vCPUs (AMD EPYC).", "pydefect, finite-size charge corrections, 17 runs: 2 to 6 s each on 4 vCPUs (AMD EPYC), summing to 49 s.", "Its runs, timed or not, include those on the perfect crystal, and the semilocal search for the defect's structures."]}}